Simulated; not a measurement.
{"formula": "Cs4Rb2BiAs", "space_group": "P-6m2", "property": "effective masses", "method": {"name": "r²SCAN+rVV10 without spin–orbit coupling or phonons, as the bare bands' conductivity masses, averaged over each edge's carriers at 300 K", "program": "The DFT code and BoltzTraP2 26.3.1"}, "notes": ["A carrier's mass is the harmonic mean over directions.", "The distance to the next band is the least at one k-point, among the states within 0.1 eV of the edge.", "Spin–orbit coupling on its heavy atoms can change the masses markedly.", "The remaining notes are on the crystal's structure and ground state.", "Without spin–orbit coupling, the gap in r²SCAN+rVV10 of a compound of Pb, Bi or Po can be far wider than the real one, as it is in PbTe and Bi₂Te₃.", "With spin–orbit coupling a gap in r²SCAN+rVV10 is usually too narrow, so it needn't be nearer the real one than the gap without."], "caution": "Some of these results are doubtful; see the notes after them.", "values": {"electron_mass_mₑ": 0.18, "electron_masses_by_direction_mₑ": {"in the ab plane": 0.2, "along c": 0.16}, "electron_density_of_states_mass_mₑ": 0.17, "effective_density_of_conduction_states_at_300_K_per_cm3": 1.8e+18, "conduction_bottom_at": "Γ", "distance_to_the_next_conduction_band_eV": 1.66, "hole_mass_mₑ": 1.8, "hole_masses_by_direction_mₑ": {"in the ab plane": 1.8, "along c": 1.9}, "hole_density_of_states_mass_mₑ": 3.4, "effective_density_of_valence_states_at_300_K_per_cm3": 1.6e+20, "valence_top_at": "M", "distance_to_the_next_valence_band_eV": 0.08}, "structure": {"cell": {"a": 6.274, "c": 11.605}, "sites": [["Cs", "2g", 0, 0, 0.3391], ["Cs", "2h", "1/3", "2/3", 0.1742], ["Rb", "1e", "2/3", "1/3", 0], ["Rb", "1f", "2/3", "1/3", 0.5], ["Bi", "1a", 0, 0, 0], ["As", "1d", "1/3", "2/3", 0.5]], "relaxed_in": "r²SCAN+rVV10", "starting_structure": "a calculated one from the Open Quantum Materials Database"}, "ground_state": {"method": "r²SCAN+rVV10", "program": "dft", "energy_above_hull_meV_per_atom": 20, "magnetic_order": "none"}, "notes_on_the_results": {"notes": ["Spin–orbit coupling may invert these bands, which would make these masses false.", "The remaining notes are on the crystal's structure and ground state.", "Spin–orbit coupling takes the ground state's density of states at the Fermi level from 0.00 to 0.15 per eV per atom."], "on_the_method": {"known_error": "Spin–orbit coupling takes much of this crystal's gap, so these masses can be far off, which our tests don't cover."}}, "run_times": {"this_property": ["r²SCAN+rVV10 single point with band energies, 2 runs (8 atoms, 75 k-points): 10 s (bands at 20 k-points) and 19 s (bands at 24 k-points) on 4 vCPUs (AMD EPYC).", "r²SCAN+rVV10 single point with band energies, 4 runs (8 atoms, 75 k-points): from 12 s (bands at 133 k-points) to 50 s (bands at 320 k-points) on 16 vCPUs (Intel Xeon), summing to 96 s.", "BoltzTraP2, band interpolation and Boltzmann transport (8 atoms, 5 bands, 206 irreducible k-points): 13 s on 4 vCPUs (AMD EPYC).", "Together these used 28 vCPU-minutes."]}}